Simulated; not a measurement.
{"formula": "Sr3Cr(BO3)3", "space_group": "R-3", "property": "lattice thermal conductivity", "of": {"temperature_K": 600}, "method": {"name": "the phonons' Boltzmann equation with three-phonon, four-phonon and isotope scattering but none by spins, and wave-like tunnelling between branches, on forces from r²SCAN+U", "program": "The DFT code, phono3py 4.13 and FourPhonon 1.3, with our own scripts for the force constants", "known_error": "In our test of r²SCAN near 300 K on 44 crystals that are bonded in three dimensions, it lay typically 13% above single crystals' measured values and 50% above polycrystals', and one in ten was off by a factor of 2. None of those was a metal or a magnet, or held hydrogen."}, "notes": ["The crystal is taken as perfectly ordered, and any mixing of its elements on one kind of site, as in a solid solution, would usually lower the conductivity, and greatly if their masses differ widely.", "The conductivity is a mean over directions, for the perfect lattice as it is at 0 K, whether or not that survives to this temperature.", "The force constants were fitted to the forces in 48 randomly displaced supercells, with Born charges found by perturbation theory with PBEsol+U, on the crystal as relaxed in that, with a U of 2.8 eV on Cr.", "The forces are those of the ferromagnetic state that was calculated, at 0 K. Heat that the spins carry is left out, and so is their scattering of phonons. That scattering would lower the lattice's part, above all where the spins are disordered. In our test at 300 K, MnF₂, MnO and MnTe, and NiO and Fe₂O₃ with a U, came out at 0.7 to 1.4 times their measured conductivities, but Cr₂O₃ at 3.4 times.", "The strongest bonds set the cubic forces' share, which says little of a loosely held atom.", "The carriers' medians are weighted by the heat that each mode carries, and that of the free path needn't be the product of the other two. These medians follow whichever modes still carry the heat, so more scattering can raise them.", "Branches are counted from the lowest at each wavevector.", "The phonons' mesh has 135 wavevectors, and a listed mode's share of the heat is that of all its equivalent wavevectors together. The modes nearest Γ also stand for the longer waves that the mesh misses, so their shares, and those of the lowest frequencies, depend on the mesh.", "Tunnelling between branches is in the conductivity, and is left out of the shares of the heat and of the medians.", "An element's sites are numbered in the order in which the structure lists them.", "The heat capacity and the diffusivity too are the vibrations' alone.", "Wavevectors q are in the reciprocal axes of the conventional cell.", "The remaining notes are on the crystal's structure and ground state.", "In our tests on oxides, the gap in r²SCAN with a U missed measured ones by 0.5 eV on average, and was about as often too wide as too narrow.", "r²SCAN+U can choose the wrong magnetic order, or give one to a crystal that really has none."], "caution": "The crystal's structure or ground state is in some doubt; see the notes after the results.", "values": {"conductivity_W_per_m_K": 1.8, "conductivity_by_axis_W_per_m_K": {"a": 1.6, "b": 1.6, "c": 2.3}, "isotopically_pure_conductivity_W_per_m_K": 1.9, "conductivity_in_100_nm_grains_W_per_m_K": 1.6, "conductivity_by_axis_within_one_100_nm_grain_W_per_m_K": {"a": 1.4, "b": 1.4, "c": 2.0}, "frequency_below_which_heat_is_carried_in_100_nm_grains_cm-1": {"50%": 63, "90%": 206}, "percent_of_heat_by_the_lowest_three_branches_in_100_nm_grains": 78, "lattice_thermal_diffusivity_mm2_per_s": 0.6, "isochoric_heat_capacity_MJ_per_m3_K": 3.07, "heat_carriers": {"median_free_path_nm": 14, "median_speed_km_per_s": 3.3, "median_lifetime_ps": 3.9, "percent_of_heat_capacity_that_carries_half_the_heat": 0.43}, "frequency_below_which_heat_is_carried_cm-1": {"50%": 61, "90%": 169}, "percent_of_heat_by_frequency_cm-1": {"0 to 50": 34, "50 to 100": 48, "100 to 150": 6, "150 to 200": 3, "200 to 250": 3, "250 to 300": 2, "over 300": 5}, "percent_of_heat_by_branch": {"1": 27, "2": 28, "3": 26, "4": 1, "5": 0, "6": 1, "7 to 96": 16}, "modes_that_carry_the_most_heat": [{"branch": 3, "at": "q = (1/3, 0, 0)", "equivalent_wavevectors": 6, "frequency_cm-1": 63, "speed_km_per_s": 5.5, "lifetime_ps": 4.1, "percent_of_heat": 9.2}, {"branch": 3, "at": "q = (0, 0, 1/5)", "equivalent_wavevectors": 2, "frequency_cm-1": 52, "speed_km_per_s": 6.7, "lifetime_ps": 8.9, "percent_of_heat": 6.7}, {"branch": 2, "at": "q = (1/3, 0, 0)", "equivalent_wavevectors": 6, "frequency_cm-1": 41, "speed_km_per_s": 3.7, "lifetime_ps": 5.8, "percent_of_heat": 6.0}, {"branch": 1, "at": "q = (1/3, 0, 0)", "equivalent_wavevectors": 6, "frequency_cm-1": 32, "speed_km_per_s": 3.0, "lifetime_ps": 7.8, "percent_of_heat": 5.5}, {"branch": 2, "at": "q = (0, 1/3, 1/5)", "equivalent_wavevectors": 6, "frequency_cm-1": 47, "speed_km_per_s": 3.4, "lifetime_ps": 7.5, "percent_of_heat": 5.1}, {"branch": 3, "at": "q = (1/3, 0, 1/5)", "equivalent_wavevectors": 6, "frequency_cm-1": 79, "speed_km_per_s": 5.3, "lifetime_ps": 2.7, "percent_of_heat": 4.5}, {"branch": 1, "at": "q = (0, 1/3, 1/5)", "equivalent_wavevectors": 6, "frequency_cm-1": 44, "speed_km_per_s": 3.4, "lifetime_ps": 6.2, "percent_of_heat": 4.4}, {"branch": 3, "at": "q = (0, 1/3, 1/5)", "equivalent_wavevectors": 6, "frequency_cm-1": 79, "speed_km_per_s": 5.6, "lifetime_ps": 2.3, "percent_of_heat": 4.2}], "heat_capacity_weighted_anharmonic_linewidth_percent_of_frequency": 3.8, "cubic_forces_at_classical_thermal_displacements_percent_of_harmonic": 19, "four_phonon_percent_of_heat_carrying_phonons_scattering": 8, "tunnelling_percent_of_conductivity": 28}, "structure": {"cell": {"a": 11.969, "c": 9.011}, "sites": [["Sr", "18f", 0.0391, 0.4722, 0.3049], ["Cr", "3a", 0, 0, 0], ["Cr", "3b", 0, 0, 0.5], ["B", "18f", 0.054, 0.1845, 0.232], ["O", "18f", 0.0101, 0.2639, 0.1842], ["O", "18f", 0.0257, 0.8801, 0.1374], ["O", "18f", 0.0482, 0.1578, 0.3824]], "relaxed_in": "r²SCAN+U (U = 1 eV on Cr)", "starting_structure": "a guess, made by putting other elements into another crystal's structure, and relaxing or resizing it with learned potentials"}, "ground_state": {"method": "r²SCAN+U", "program": "dft", "energy_above_hull_meV_per_atom": 0, "magnetic_order": "ferromagnetic", "kind_of_order_is_decided_in_this_method": false}, "notes_on_the_results": {"notes": ["The conductivity would be 7% higher without four-phonon scattering, and unchanged in the relaxation-time approximation.", "Our own correction for the longest sound waves, which phono3py's mesh samples poorly, gives 16% of the conductivity.", "The grains' walls are taken to scatter every phonon. The conductivity in grains includes 0.52 W/(m K) of tunnelling, which was calculated again with the walls' scattering added to the modes' widths. The values by axis within one grain include tunnelling.", "Tunnelling isn't calculated again for the mean values without four-phonon scattering and with one isotope of each element, but is held at 0.52 W/(m K).", "By the fitted force constants, the lowest optical mode at Γ is 105 cm⁻¹, moving the atoms mostly perpendicular to c, with 94% of its kinetic energy on Sr; and the lowest mode of the waves that double the cell, at q = (1/2, 0, 1/2), is 69 cm⁻¹, with 70% of its kinetic energy on Sr and 20% on O (11% on O3). A mode can be low because its atoms are heavy, so these shares needn't show which atom is held most loosely.", "A separate calculation of its harmonic spectrum, by frozen waves, found no imaginary mode at its own wavevectors.", "The remaining notes are on the crystal's structure and ground state.", "The magnetic order is undecided, since the lowest states are too close to rank with confidence."]}, "run_times": {"this_property": ["Drawing of randomly displaced supercells: 3 s on 4 vCPUs (AMD EPYC).", "r²SCAN+U single point, 52 runs (spin-polarised): from 8 s (96 atoms, 2 k-points) to 92 s (160 atoms, 2 k-points) on 16 vCPUs, summing to 31 min.", "PBEsol+U single point (32 atoms, 3×3×3 k-mesh, spin-polarised): 27 s on 4 vCPUs (Intel Xeon).", "PBEsol+U single point (32 atoms, 5×5×5 k-mesh, spin-polarised): 21 s on 16 vCPUs (Intel Xeon).", "PBEsol+U relaxation (32 atoms, 3×3×3 k-mesh, spin-polarised, 7 steps): 8 s on 16 vCPUs (AMD EPYC).", "PBEsol+U single point with band energies, 2 runs (32 atoms, 5×5×5 k-mesh, spin-polarised): 22 s (bands at 42 k-points) and 30 s (bands at 34 k-points) on 16 vCPUs.", "PBEsol+U DFPT permittivity and Born charges with their ground state (32 atoms, 54 k-points, further k-points of its own for the field's response, spin-polarised): 42 s on 16 vCPUs (AMD EPYC).", "phono3py and FourPhonon, phonon Boltzmann transport with three-phonon scattering and randomly sampled four-phonon processes, after a fit of force constants to given forces (32 atoms, 135 three-phonon q-points): 6.0 min on 16 vCPUs (AMD EPYC).", "Together these used 10 vCPU-hours."]}}